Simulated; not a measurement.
{"formula": "NbW3(PO4)6", "space_group": "P1", "property": "electric field gradients and quadrupole couplings", "method": {"name": "r²SCAN+U (U = 3 eV on W)", "program": "dft", "known_error": "In our tests on 74 crystals, none a known magnet or with a U, 83 quadrupole couplings lay typically 10% from the measured ones, but small ones can be far off, and in four salts with nearly degenerate d orbitals Fe's Mössbauer splittings were mostly 1.6 to 3 times too large."}, "notes": ["The gradients are for atoms at rest. Vzz is the tensor's principal value of largest size. A coupling is the size of eQVzz/h, for the isotope's tabulated quadrupole moment Q (Stone, IAEA, INDC(NDS)-0833, 2021). A site's number counts its element's sites in the structure's order.", "Spin–orbit coupling is left out, which can move the gradients at and beside W. In our tests it moved some heavy elements' by next to nothing, and Bi's in Bi₂Se₃ by over half.", "We haven't compared a gradient at W1, W2 and W3 with measurement, so the known error doesn't cover it.", "The gradients are those of the magnetic state, whose order, uneven filling of the orbitals or slight distortion can give a site a gradient or an asymmetry that the structure's symmetry forbids. Where it makes a site's atoms differ, the largest is given. An NQR line leaves out the hyperfine field of that order, which would split it.", "The remaining notes are on the crystal's structure and ground state.", "The gap in r²SCAN+U may be too narrow, but a U on Mo or W can also open a gap in a crystal that is really a metal.", "The magnetic orders were compared without spin–orbit coupling, which is strong on W, and can change which is lowest.", "r²SCAN+U can choose the wrong magnetic order, or give one to a crystal that really has none.", "With a U, an order of the d orbitals can distort a crystal far more than it really does."], "caution": "Some of these results are doubtful; see the notes after them.", "structure": {"cell": {"a": 8.638, "b": 8.665, "c": 8.871, "alpha": 61.23, "beta": 61.58, "gamma": 60.24}, "sites": [["Nb", "1a", 0, 0, 0], ["W", "1a", 0.217, 0.2113, 0.3554], ["W", "1a", 0.4962, 0.5032, 0.5039], ["W", "1a", 0.7149, 0.7174, 0.8554], ["P", "1a", 0.1135, 0.8222, 0.6744], ["P", "1a", 0.3267, 0.6042, 0.1749], ["P", "1a", 0.3858, 0.1153, 0.6804], ["P", "1a", 0.6035, 0.8959, 0.1774], ["P", "1a", 0.8252, 0.3881, 0.6757], ["P", "1a", 0.889, 0.3273, 0.1797], ["O", "1a", 0.0755, 0.2609, 0.2162], ["O", "1a", 0.1034, 0.8549, 0.8363], ["O", "1a", 0.1636, 0.7939, 0.1456], ["O", "1a", 0.1813, 0.969, 0.4976], ["O", "1a", 0.2053, 0.1039, 0.8413], ["O", "1a", 0.2616, 0.4527, 0.2098], ["O", "1a", 0.2676, 0.6299, 0.6666], ["O", "1a", 0.3408, 0.1718, 0.5068], ["O", "1a", 0.3597, 0.5692, 0.3492], ["O", "1a", 0.4236, 0.2792, 0.6612], ["O", "1a", 0.4575, 0.0854, 0.2048], ["O", "1a", 0.5024, 0.6018, 0.0176], ["O", "1a", 0.5463, 0.9342, 0.694], ["O", "1a", 0.5679, 0.7326, 0.3509], ["O", "1a", 0.5964, 0.8851, 0.0176], ["O", "1a", 0.6373, 0.4357, 0.6504], ["O", "1a", 0.7262, 0.3501, 0.3527], ["O", "1a", 0.7955, 0.9, 0.1439], ["O", "1a", 0.8257, 0.5498, 0.694], ["O", "1a", 0.8459, 0.2092, 0.8409], ["O", "1a", 0.8813, 0.5017, 0.0197], ["O", "1a", 0.9024, 0.1618, 0.1447], ["O", "1a", 0.9288, 0.8327, 0.69], ["O", "1a", 0.9776, 0.3465, 0.5046]], "relaxed_in": "r²SCAN+U (U = 3 eV on W)", "starting_structure": "a calculated one from the Materials Project"}, "values": {"sites": {"Nb": {"Vzz_1e21_V_per_m2": 2.31, "asymmetry": 0.4, "Vzz_axis": "at 72° to its shortest bond (to O)", "isotope": "93Nb", "quadrupole_coupling_size_MHz": 17.8, "highest_NQR_line_MHz": 2.94}, "W1": {"Vzz_1e21_V_per_m2": 19.0, "asymmetry": 0.58}, "W2": {"Vzz_1e21_V_per_m2": 17.6, "asymmetry": 0.56}, "W3": {"Vzz_1e21_V_per_m2": -1.09, "asymmetry": 0.68}, "P1": {"Vzz_1e21_V_per_m2": -3.13, "asymmetry": 0.56}, "P2": {"Vzz_1e21_V_per_m2": -3.33, "asymmetry": 0.59}, "P3": {"Vzz_1e21_V_per_m2": 3.38, "asymmetry": 0.95}, "P4": {"Vzz_1e21_V_per_m2": -2.57, "asymmetry": 0.33}, "P5": {"Vzz_1e21_V_per_m2": -3.6, "asymmetry": 0.55}, "P6": {"Vzz_1e21_V_per_m2": -2.78, "asymmetry": 0.99}, "O1": {"Vzz_1e21_V_per_m2": 9.97, "asymmetry": 0.11, "isotope": "17O", "quadrupole_coupling_size_MHz": 6.17, "highest_NQR_line_MHz": 1.85}, "O2": {"Vzz_1e21_V_per_m2": 9.67, "asymmetry": 0.12, "isotope": "17O", "quadrupole_coupling_size_MHz": 5.98, "highest_NQR_line_MHz": 1.79}, "O3": {"Vzz_1e21_V_per_m2": 9.55, "asymmetry": 0.1, "isotope": "17O", "quadrupole_coupling_size_MHz": 5.91, "highest_NQR_line_MHz": 1.77}, "O4": {"Vzz_1e21_V_per_m2": 10.9, "asymmetry": 0.13, "isotope": "17O", "quadrupole_coupling_size_MHz": 6.74, "highest_NQR_line_MHz": 2.01}, "O5": {"Vzz_1e21_V_per_m2": 9.74, "asymmetry": 0.08, "isotope": "17O", "quadrupole_coupling_size_MHz": 6.03, "highest_NQR_line_MHz": 1.81}, "O6": {"Vzz_1e21_V_per_m2": 11.1, "asymmetry": 0.34, "isotope": "17O", "quadrupole_coupling_size_MHz": 6.84, "highest_NQR_line_MHz": 2.01}, "O7": {"Vzz_1e21_V_per_m2": 10.5, "asymmetry": 0.22, "isotope": "17O", "quadrupole_coupling_size_MHz": 6.49, "highest_NQR_line_MHz": 1.93}, "O8": {"Vzz_1e21_V_per_m2": 10.2, "asymmetry": 0.05, "isotope": "17O", "quadrupole_coupling_size_MHz": 6.3, "highest_NQR_line_MHz": 1.89}, "O9": {"Vzz_1e21_V_per_m2": 10.2, "asymmetry": 0.05, "isotope": "17O", "quadrupole_coupling_size_MHz": 6.32, "highest_NQR_line_MHz": 1.9}, "O10": {"Vzz_1e21_V_per_m2": 11.0, "asymmetry": 0.32, "isotope": "17O", "quadrupole_coupling_size_MHz": 6.79, "highest_NQR_line_MHz": 2.0}, "O11": {"Vzz_1e21_V_per_m2": 10.5, "asymmetry": 0.14, "isotope": "17O", "quadrupole_coupling_size_MHz": 6.5, "highest_NQR_line_MHz": 1.94}, "O12": {"Vzz_1e21_V_per_m2": 9.84, "asymmetry": 0.06, "isotope": "17O", "quadrupole_coupling_size_MHz": 6.09, "highest_NQR_line_MHz": 1.83}, "O13": {"Vzz_1e21_V_per_m2": 9.88, "asymmetry": 0.17, "isotope": "17O", "quadrupole_coupling_size_MHz": 6.12, "highest_NQR_line_MHz": 1.82}, "O14": {"Vzz_1e21_V_per_m2": 11.3, "asymmetry": 0.22, "isotope": "17O", "quadrupole_coupling_size_MHz": 6.98, "highest_NQR_line_MHz": 2.07}, "O15": {"Vzz_1e21_V_per_m2": 9.76, "asymmetry": 0.13, "isotope": "17O", "quadrupole_coupling_size_MHz": 6.04, "highest_NQR_line_MHz": 1.81}, "O16": {"Vzz_1e21_V_per_m2": 9.83, "asymmetry": 0.04, "isotope": "17O", "quadrupole_coupling_size_MHz": 6.08, "highest_NQR_line_MHz": 1.82}, "O17": {"Vzz_1e21_V_per_m2": 11.1, "asymmetry": 0.18, "isotope": "17O", "quadrupole_coupling_size_MHz": 6.86, "highest_NQR_line_MHz": 2.04}, "O18": {"Vzz_1e21_V_per_m2": 9.33, "asymmetry": 0.07, "isotope": "17O", "quadrupole_coupling_size_MHz": 5.78, "highest_NQR_line_MHz": 1.73}, "O19": {"Vzz_1e21_V_per_m2": 9.9, "asymmetry": 0.09, "isotope": "17O", "quadrupole_coupling_size_MHz": 6.13, "highest_NQR_line_MHz": 1.83}, "O20": {"Vzz_1e21_V_per_m2": 9.75, "asymmetry": 0.13, "isotope": "17O", "quadrupole_coupling_size_MHz": 6.04, "highest_NQR_line_MHz": 1.81}, "O21": {"Vzz_1e21_V_per_m2": 9.81, "asymmetry": 0.15, "isotope": "17O", "quadrupole_coupling_size_MHz": 6.07, "highest_NQR_line_MHz": 1.81}, "O22": {"Vzz_1e21_V_per_m2": 9.52, "asymmetry": 0.02, "isotope": "17O", "quadrupole_coupling_size_MHz": 5.89, "highest_NQR_line_MHz": 1.77}, "O23": {"Vzz_1e21_V_per_m2": 9.86, "asymmetry": 0.14, "isotope": "17O", "quadrupole_coupling_size_MHz": 6.1, "highest_NQR_line_MHz": 1.82}, "O24": {"Vzz_1e21_V_per_m2": 11.0, "asymmetry": 0.16, "isotope": "17O", "quadrupole_coupling_size_MHz": 6.81, "highest_NQR_line_MHz": 2.03}}}, "ground_state": {"method": "r²SCAN+U", "program": "dft", "energy_above_hull_meV_per_atom": 15, "magnetic_order": "ferromagnetic"}, "notes_on_the_results": {"notes": ["By Löwdin's projections, Nb's d orbitals hold 2.88 electrons, and dxy + dx²−y² − (dxz + dyz)/2 − dz² is +0.01, with z along the axis of Vzz. These counts move charge from anions to cations, so they compare only between sites with like neighbours, and to about 0.03 electron. A positive imbalance makes Vzz more positive, but uneven p orbitals, which aren't counted, often outweigh it.", "Where the asymmetry is near 1, Vzz's sign and axis say little.", "The remaining notes are on the crystal's structure and ground state.", "The crystal's relaxation began in space group R3 with 34 atoms in the primitive cell, and didn't keep that symmetry.", "Started from a learned potential's guess instead, DFT relaxes the crystal into another form, with space group P1 and 14.17 Å³ per atom, which is 15 meV per atom lower.", "The crystal lies 15 meV per atom above another structure of this formula, one from the Materials Project in space group P1 too but with its atoms arranged differently.", "The electrons with a U may settle in several states, and this is the lowest that a search found in this cell."]}, "run_times": {"this_property": ["r²SCAN+U single point with electric field gradients (68 atoms, 60 k-points, spin-polarised): 14 min on 16 vCPUs (AMD EPYC).", "r²SCAN+U single point (68 atoms, 60 k-points, spin-polarised): 26 min on 16 vCPUs (AMD EPYC).", "Together these used 10 vCPU-hours."]}}